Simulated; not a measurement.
{"material": "amorphous Ga₀.₆Zr₀.₄O₁.₄₆N₀.₁₆ on monolayer WSe₂", "family": "amorphous insulators on monolayer channels", "design": {"channel": "WSe2", "host": "Ga", "guest": "Zr", "share": 0.4, "nitrogen": 0.1}, "what": "one periodic stack of amorphous Ga₀.₆Zr₀.₄O₁.₄₆N₀.₁₆ and monolayer WSe₂, with two interfaces", "formula": "Ga30W12Zr20H8N8O77Se24", "method": "A stack is periodic, with one perfect trigonal prismatic sheet of 12 formula units between the two faces of a film of the insulator. The film was melted and quenched alone by the learned potential PET-MAD, with every mass set to 25 u, and four hydrogens on each face, which extra anions balance (two H₂O in an oxide). Restraints kept it within 21 Å, the anions apart, and each hydrogen on an anion near its face. That potential, with D3's dispersion, laid the sheet on the film and set the stack's height. Then r²SCAN+rVV10 relaxed its atoms for up to about eight steps at Γ, and r²SCAN at one other k-point lined up the sheet and the film's middle by the potentials at their atoms. The insulator's edges are medians over 6 cells of the glass alone, which PET-MAD quenched and r²SCAN relaxed. They are from PBE0 with 1/ε∞ of exact exchange, in one snapshot of PET-MAD's zero-point and 300 K vibrations. The sheet is cut from the 2H crystal, as r²SCAN+rVV10 relaxes that. Its edges are the free sheet's in HSE06, each moved as spin–orbit coupling moves r²SCAN's. The code is our DFT code, but for the crystal, the spin–orbit shifts and the glass's ε∞, which are VASP's.", "check_against_measurements": {"summary": "This method failed its check, against 20 barriers for holes by photoemission on MoS₂ and WS₂ of one or more layers. A change of insulator was 1.31 eV off (root mean square), where 0.5 was allowed and predicting no change gives 1.28. The values were 1.0 eV off, and the worst, one each of TiO₂ and ZnO, 2.5 eV. Three changes of channel on silica were 0.95 eV off, against 0.57. Six conduction edges by internal photoemission were from 0.4 eV too low to 1.4 eV too high. These figures are from before hydrogen was tethered to the anions in the melt. The channel's gap, which the barrier for electrons subtracts, is unchecked, as are the density, the permittivity and the bonds.", "properties": {}}, "caveats": ["The barriers rest on the dipoles of the film's faces, which the potential and the assumed amount of hydrogen set, and the standard errors leave that out. The potential feels no long-range field, and nothing keeps a film unpolarised. So a stack's barriers are for the film's middle, between faces whose own can differ by 2 eV. An insulator that is grown on a sheet may meet it quite differently, and its screening of the sheet's gap isn't included.", "A stack has a gap if r²SCAN gives it over 0.3 eV at its one k-point. The others are averaged in, and the mean is unsound if they are the majority.", "By our own rule, a cell is partly crystallised if its cations' strongest Bragg peak is over half a perfect crystal's. Glassy ones have 0.15 to 0.4 of it, and some lie between.", "The hybrid's gaps of these glasses can miss those of real films by about 2 eV either way. Silica's is 9.9 eV against a measured 8.9 (Afanas'ev and Stesmans, 2000).", "The quick quench leaves defects in some films, such as molecules of water, or silicon with under four anions."], "this_stack": {"electron_barrier_ev": 0.578, "hole_barrier_ev": 2.536, "r2scan_gap_at_one_k_point_ev": 2.254}, "mean_of_all_stacks": {"electron_barrier_ev": 0.635, "hole_barrier_ev": 2.481, "percent_with_a_gap": 100.0}, "partly_crystallised": false, "strongest_bragg_peak_of_the_cations": 0.335, "closest_pair_across_without_hydrogen": {"atoms": "Se–O", "angstrom": 2.85}, "hydrogens_on_no_anion": 0, "oxygens_with_two_or_more_hydrogens": 1, "quench_ps": 15.3, "structure_from_learned_potential": {"lattice_angstrom": [[11.424, 0.0, 0.0], [-5.712, 9.894, 0.0], [0.0, 0.0, 25.285]], "sites_fractional": [["W", 0.1669, 0.6459, 0.0568], ["Se", 0.8334, 0.3127, 0.991], ["Se", 0.8335, 0.3128, 0.1229], ["W", 0.3348, 0.9787, 0.0561], ["Se", 0.0002, 0.645, 0.9908], ["Se", 0.0003, 0.6463, 0.1226], ["W", 0.1661, 0.1448, 0.0571], ["Se", 0.8336, 0.813, 0.9909], ["Se", 0.8353, 0.814, 0.1226], ["W", 0.3333, 0.4792, 0.0573], ["Se", 0.0003, 0.146, 0.9911], ["Se", 0.9998, 0.1462, 0.1224], ["W", 0.5004, 0.8138, 0.0571], ["Se", 0.1674, 0.479, 0.9912], ["Se", 0.1666, 0.4793, 0.1228], ["W", 0.5009, 0.3122, 0.0571], ["Se", 0.1674, 0.9794, 0.9906], ["Se", 0.1683, 0.9779, 0.1213], ["W", 0.668, 0.6469, 0.0572], ["Se", 0.3328, 0.3111, 0.992], ["Se", 0.3332, 0.3119, 0.1228], ["W", 0.8331, 0.9797, 0.0568], ["Se", 0.5009, 0.6471, 0.9922], ["Se", 0.5005, 0.6465, 0.1228], ["W", 0.667, 0.1458, 0.0569], ["Se", 0.3337, 0.8116, 0.9907], ["Se", 0.3333, 0.8127, 0.1228], ["W", 0.8337, 0.4792, 0.057], ["Se", 0.5014, 0.1466, 0.9908], ["Se", 0.4999, 0.1452, 0.1227], ["W", 0.0004, 0.8121, 0.0563], ["Se", 0.667, 0.4796, 0.9915], ["Se", 0.6673, 0.4797, 0.1228], ["W", 0.9997, 0.3128, 0.0569], ["Se", 0.6669, 0.9796, 0.9909], ["Se", 0.6671, 0.9797, 0.1231], ["O", 0.0817, 0.6802, 0.6261], ["N", 0.1128, 0.8799, 0.5186], ["O", 0.6915, 0.7047, 0.5913], ["O", 0.9089, 0.7568, 0.2679], ["O", 0.9482, 0.0072, 0.3206], ["Ga", 0.4319, 0.4223, 0.714], ["O", 0.5761, 0.5437, 0.674], ["O", 0.4651, 0.0031, 0.3149], ["O", 0.242, 0.0306, 0.3197], ["O", 0.7135, 0.2762, 0.3855], ["Ga", 0.82, 0.7068, 0.3305], ["Ga", 0.8406, 0.2078, 0.7676], ["Ga", 0.3945, 0.7242, 0.5026], ["Zr", 0.3352, 0.4148, 0.5585], ["Ga", 0.3316, 0.7909, 0.8193], ["Zr", 0.2051, 0.5004, 0.7593], ["O", 0.4957, 0.3928, 0.7758], ["Ga", 0.8114, 0.296, 0.5556], ["N", 0.0318, 0.4857, 0.3903], ["Zr", 0.9562, 0.4893, 0.6837], ["O", 0.1801, 0.3893, 0.5031], ["O", 0.2238, 0.6116, 0.8201], ["Ga", 0.8273, 0.9045, 0.8088], ["O", 0.3367, 0.3001, 0.4894], ["N", 0.003, 0.8704, 0.6154], ["O", 0.2139, 0.7333, 0.3529], ["Zr", 0.6057, 0.9152, 0.5951], ["Ga", 0.5276, 0.6627, 0.3921], ["Ga", 0.3591, 0.0516, 0.8197], ["O", 0.671, 0.0004, 0.2824], ["Ga", 0.2885, 0.1295, 0.3783], ["Zr", 0.1486, 0.8621, 0.6693], ["Zr", 0.0372, 0.2507, 0.6143], ["O", 0.4434, 0.3534, 0.603], ["O", 0.1997, 0.2416, 0.3808], ["O", 0.1592, 0.194, 0.5738], ["O", 0.5235, 0.8227, 0.3675], ["O", 0.1016, 0.056, 0.223], ["O", 0.2103, 0.4317, 0.6158], ["Zr", 0.1238, 0.1494, 0.7517], ["Ga", 0.0107, 0.7334, 0.5686], ["O", 0.517, 0.7948, 0.6597], ["Zr", 0.0835, 0.4893, 0.4819], ["Ga", 0.134, 0.0175, 0.5718], ["O", 0.6885, 0.1448, 0.5111], ["O", 0.2227, 0.3378, 0.7888], ["O", 0.809, 0.5475, 0.3534], ["O", 0.4597, 0.2184, 0.4062], ["O", 0.1793, 0.3143, 0.2836], ["Ga", 0.4195, 0.0137, 0.5782], ["Ga", 0.5103, 0.4094, 0.47], ["O", 0.4259, 0.4689, 0.8853], ["O", 0.8444, 0.9437, 0.4217], ["Ga", 0.5717, 0.6961, 0.6992], ["O", 0.5253, 0.7006, 0.465], ["O", 0.4217, 0.9458, 0.8641], ["O", 0.0133, 0.154, 0.6834], ["O", 0.1194, 0.974, 0.7285], ["Ga", 0.8315, 0.8351, 0.6303], ["O", 0.6899, 0.0494, 0.4205], ["O", 0.6602, 0.3905, 0.4613], ["Zr", 0.1393, 0.2141, 0.4641], ["O", 0.7668, 0.3183, 0.7099], ["O", 0.6901, 0.7477, 0.3482], ["O", 0.7922, 0.7092, 0.4765], ["O", 0.8114, 0.5535, 0.6631], ["Ga", 0.3903, 0.8719, 0.366], ["Zr", 0.6579, 0.5018, 0.6053], ["O", 0.6971, 0.8954, 0.5276], ["O", 0.397, 0.6162, 0.5616], ["Zr", 0.8184, 0.0646, 0.4837], ["N", 0.7686, 0.7978, 0.7089], ["Ga", 0.6545, 0.7095, 0.5159], ["O", 0.2215, 0.8684, 0.8084], ["O", 0.6888, 0.3343, 0.5902], ["O", 0.2646, 0.6456, 0.4494], ["O", 0.7594, 0.5227, 0.774], ["Ga", 0.815, 0.6562, 0.7211], ["Ga", 0.3705, 0.2046, 0.6475], ["N", 0.918, 0.0782, 0.7789], ["O", 0.6592, 0.8162, 0.8338], ["O", 0.7991, 0.9805, 0.6307], ["O", 0.1838, 0.0393, 0.4364], ["N", 0.2847, 0.0358, 0.6162], ["O", 0.7326, 0.2415, 0.8102], ["N", 0.5702, 0.0597, 0.6286], ["O", 0.4636, 0.8258, 0.7711], ["O", 0.1487, 0.5987, 0.547], ["O", 0.9736, 0.2466, 0.4433], ["O", 0.4305, 0.0987, 0.5123], ["O", 0.5478, 0.507, 0.4074], ["O", 0.9954, 0.041, 0.4966], ["Zr", 0.261, 0.6536, 0.6128], ["Zr", 0.7393, 0.9567, 0.3601], ["Ga", 0.0057, 0.6409, 0.381], ["O", 0.3127, 0.8403, 0.6732], ["O", 0.4643, 0.0814, 0.7568], ["Zr", 0.616, 0.3909, 0.3689], ["O", 0.2304, 0.1182, 0.8159], ["Ga", 0.0472, 0.1944, 0.3259], ["Ga", 0.8213, 0.5419, 0.4862], ["O", 0.9344, 0.3664, 0.624], ["Ga", 0.2199, 0.5831, 0.3773], ["Ga", 0.6532, 0.2376, 0.6528], ["O", 0.997, 0.3752, 0.7476], ["O", 0.5565, 0.5164, 0.53], ["Ga", 0.0607, 0.8391, 0.7832], ["Ga", 0.275, 0.9669, 0.4785], ["O", 0.0053, 0.7101, 0.7282], ["O", 0.3534, 0.5445, 0.3585], ["Zr", 0.5809, 0.1442, 0.4474], ["N", 0.4045, 0.8417, 0.5594], ["Zr", 0.6167, 0.2924, 0.7706], ["O", 0.1664, 0.5702, 0.6904], ["O", 0.8853, 0.1845, 0.3393], ["O", 0.4733, 0.3667, 0.3163], ["Ga", 0.3266, 0.3856, 0.3267], ["Zr", 0.3713, 0.3197, 0.8359], ["Ga", 0.8896, 0.3064, 0.3875], ["O", 0.2837, 0.2599, 0.6958], ["O", 0.4852, 0.2266, 0.8441], ["O", 0.397, 0.9557, 0.4302], ["O", 0.9139, 0.8104, 0.8188], ["Ga", 0.8349, 0.0054, 0.7054], ["O", 0.7088, 0.0571, 0.7228], ["O", 0.8403, 0.5899, 0.5568], ["O", 0.9888, 0.8049, 0.3711], ["Zr", 0.0577, 0.9386, 0.2856], ["O", 0.8876, 0.4164, 0.5006], ["O", 0.4033, 0.5665, 0.7305], ["O", 0.9053, 0.1951, 0.5526], ["O", 0.9845, 0.6626, 0.4529], ["Zr", 0.9693, 0.8628, 0.4506], ["Zr", 0.4958, 0.9493, 0.7115], ["O", 0.5321, 0.2791, 0.6867], ["H", 0.7378, 0.091, 0.2722], ["H", 0.3976, 0.0257, 0.3031], ["H", 0.1579, 0.153, 0.2257], ["H", 0.5828, 0.0021, 0.289], ["H", 0.7697, 0.567, 0.8076], ["H", 0.4539, 0.5436, 0.9075], ["H", 0.5193, 0.9881, 0.8639], ["H", 0.5977, 0.83, 0.8111]]}, "structure_after_r2scan": {"lattice_angstrom": [[11.424, 0.0, 0.0], [-5.712, 9.894, 0.0], [0.0, 0.0, 25.285]], "sites_fractional": [["W", 0.1693, 0.6314, 0.033], ["Se", 0.8369, 0.2994, 0.9662], ["Se", 0.8382, 0.3006, 0.0986], ["W", 0.3367, 0.9662, 0.0325], ["Se", 0.0038, 0.6325, 0.9663], ["Se", 0.0026, 0.6332, 0.0983], ["W", 0.1695, 0.1309, 0.0318], ["Se", 0.8358, 0.7994, 0.9663], ["Se", 0.8382, 0.8005, 0.0988], ["W", 0.3369, 0.4675, 0.0328], ["Se", 0.0025, 0.1321, 0.966], ["Se", 0.0042, 0.1328, 0.0981], ["W", 0.5038, 0.8013, 0.0344], ["Se", 0.171, 0.4669, 0.9661], ["Se", 0.1699, 0.4654, 0.099], ["W", 0.5052, 0.3006, 0.0324], ["Se", 0.171, 0.9654, 0.9653], ["Se", 0.17, 0.9658, 0.0981], ["W", 0.6707, 0.6334, 0.0332], ["Se", 0.337, 0.3001, 0.9666], ["Se", 0.3362, 0.2985, 0.0978], ["W", 0.8364, 0.9661, 0.0326], ["Se", 0.5047, 0.6374, 0.969], ["Se", 0.5036, 0.633, 0.0998], ["W", 0.6713, 0.1335, 0.033], ["Se", 0.3361, 0.7973, 0.9677], ["Se", 0.3349, 0.7996, 0.0994], ["W", 0.8366, 0.466, 0.0323], ["Se", 0.5051, 0.1337, 0.9674], ["Se", 0.5035, 0.1333, 0.0987], ["W", 0.0038, 0.8002, 0.0319], ["Se", 0.6708, 0.4678, 0.9661], ["Se", 0.6708, 0.4663, 0.0988], ["W", 0.0043, 0.3001, 0.0322], ["Se", 0.6688, 0.9658, 0.967], ["Se", 0.6719, 0.968, 0.0996], ["O", 0.0808, 0.6849, 0.6331], ["N", 0.1107, 0.8825, 0.5254], ["O", 0.6884, 0.7079, 0.5983], ["O", 0.9078, 0.756, 0.2755], ["O", 0.9491, 0.0116, 0.3203], ["Ga", 0.4237, 0.424, 0.7195], ["O", 0.5698, 0.5448, 0.68], ["O", 0.4623, 0.0063, 0.322], ["O", 0.2371, 0.0361, 0.3235], ["O", 0.713, 0.2778, 0.3934], ["Ga", 0.8226, 0.7122, 0.3387], ["Ga", 0.8383, 0.2097, 0.7767], ["Ga", 0.3914, 0.7252, 0.5099], ["Zr", 0.3324, 0.4153, 0.5661], ["Ga", 0.3338, 0.7994, 0.8267], ["Zr", 0.2029, 0.5057, 0.7679], ["O", 0.4834, 0.3818, 0.7788], ["Ga", 0.8111, 0.3001, 0.5626], ["N", 0.0309, 0.4883, 0.3977], ["Zr", 0.953, 0.4925, 0.6919], ["O", 0.18, 0.3889, 0.5102], ["O", 0.2237, 0.6199, 0.8278], ["Ga", 0.8245, 0.9046, 0.8181], ["O", 0.3344, 0.2993, 0.4966], ["N", 0.9993, 0.8721, 0.6222], ["O", 0.2137, 0.7362, 0.3608], ["Zr", 0.6027, 0.9145, 0.6024], ["Ga", 0.5275, 0.6665, 0.3992], ["Ga", 0.3585, 0.0612, 0.8267], ["O", 0.6684, 0.0021, 0.2897], ["Ga", 0.2873, 0.1299, 0.3834], ["Zr", 0.1467, 0.8668, 0.6764], ["Zr", 0.0349, 0.2533, 0.6231], ["O", 0.4422, 0.3534, 0.6094], ["O", 0.1992, 0.243, 0.3865], ["O", 0.1586, 0.1977, 0.5845], ["O", 0.5246, 0.8269, 0.3741], ["O", 0.1009, 0.0298, 0.2165], ["O", 0.2085, 0.4349, 0.6234], ["Zr", 0.1231, 0.1533, 0.7605], ["Ga", 0.0079, 0.7359, 0.5755], ["O", 0.5161, 0.7985, 0.6679], ["Zr", 0.0798, 0.4853, 0.4887], ["Ga", 0.1292, 0.02, 0.5784], ["O", 0.6902, 0.1498, 0.5177], ["O", 0.219, 0.3415, 0.797], ["O", 0.8081, 0.5502, 0.361], ["O", 0.4582, 0.218, 0.4119], ["O", 0.1788, 0.3242, 0.2908], ["Ga", 0.417, 0.0144, 0.5855], ["Ga", 0.5077, 0.4119, 0.4773], ["O", 0.4659, 0.5228, 0.866], ["O", 0.8554, 0.9573, 0.4273], ["Ga", 0.5688, 0.6976, 0.7069], ["O", 0.5246, 0.706, 0.4719], ["O", 0.4348, 0.9619, 0.8665], ["O", 0.008, 0.1557, 0.6923], ["O", 0.1162, 0.9758, 0.7362], ["Ga", 0.828, 0.8372, 0.6376], ["O", 0.6889, 0.0501, 0.428], ["O", 0.6577, 0.394, 0.4677], ["Zr", 0.1399, 0.2166, 0.469], ["O", 0.7646, 0.3232, 0.7165], ["O", 0.6936, 0.7539, 0.3572], ["O", 0.7911, 0.7158, 0.4836], ["O", 0.8087, 0.5585, 0.6704], ["Ga", 0.3901, 0.8745, 0.3728], ["Zr", 0.6556, 0.5045, 0.6124], ["O", 0.6977, 0.8999, 0.5347], ["O", 0.3941, 0.6172, 0.5683], ["Zr", 0.8199, 0.0693, 0.4914], ["N", 0.766, 0.7998, 0.7153], ["Ga", 0.6526, 0.7129, 0.5229], ["O", 0.222, 0.8754, 0.8175], ["O", 0.6882, 0.3382, 0.5969], ["O", 0.2604, 0.644, 0.4573], ["O", 0.7518, 0.5257, 0.7813], ["Ga", 0.8141, 0.661, 0.7289], ["Ga", 0.3664, 0.2052, 0.6542], ["N", 0.9129, 0.0775, 0.7878], ["O", 0.651, 0.7991, 0.8379], ["O", 0.7957, 0.9828, 0.6383], ["O", 0.1839, 0.0412, 0.4422], ["N", 0.2808, 0.0364, 0.6226], ["O", 0.726, 0.2419, 0.8171], ["N", 0.569, 0.061, 0.6352], ["O", 0.4636, 0.8278, 0.7778], ["O", 0.1426, 0.5951, 0.5541], ["O", 0.9739, 0.2532, 0.4511], ["O", 0.4303, 0.0997, 0.5194], ["O", 0.5464, 0.5105, 0.4151], ["O", 0.9996, 0.0479, 0.5049], ["Zr", 0.2543, 0.6518, 0.6196], ["Zr", 0.7404, 0.961, 0.3671], ["Ga", 0.0049, 0.6431, 0.3883], ["O", 0.3097, 0.8454, 0.6822], ["O", 0.4605, 0.0843, 0.7632], ["Zr", 0.6155, 0.3943, 0.3764], ["O", 0.2306, 0.1257, 0.8224], ["Ga", 0.0467, 0.1965, 0.3302], ["Ga", 0.8195, 0.5448, 0.4929], ["O", 0.9324, 0.3701, 0.6319], ["Ga", 0.2192, 0.5859, 0.3848], ["Ga", 0.6528, 0.2394, 0.6589], ["O", 0.9936, 0.3785, 0.7568], ["O", 0.553, 0.5193, 0.537], ["Ga", 0.0615, 0.8422, 0.791], ["Ga", 0.274, 0.9701, 0.4854], ["O", 0.0032, 0.7119, 0.7359], ["O", 0.3527, 0.5475, 0.3665], ["Zr", 0.5794, 0.1445, 0.4543], ["N", 0.4007, 0.8414, 0.5674], ["Zr", 0.6128, 0.2954, 0.7756], ["O", 0.1625, 0.5717, 0.6983], ["O", 0.8854, 0.1841, 0.3478], ["O", 0.4733, 0.3717, 0.324], ["Ga", 0.3258, 0.3895, 0.3335], ["Zr", 0.3752, 0.3344, 0.8443], ["Ga", 0.8889, 0.3086, 0.3944], ["O", 0.2765, 0.2604, 0.7016], ["O", 0.4847, 0.2371, 0.8511], ["O", 0.396, 0.956, 0.4375], ["O", 0.913, 0.8121, 0.8258], ["Ga", 0.8313, 0.0074, 0.7136], ["O", 0.707, 0.062, 0.7304], ["O", 0.8368, 0.593, 0.5636], ["O", 0.9892, 0.8084, 0.3785], ["Zr", 0.0574, 0.9405, 0.2856], ["O", 0.8852, 0.4199, 0.507], ["O", 0.399, 0.5685, 0.7379], ["O", 0.9066, 0.2005, 0.5597], ["O", 0.9813, 0.6668, 0.4597], ["Zr", 0.9697, 0.865, 0.457], ["Zr", 0.4939, 0.9529, 0.7187], ["O", 0.5292, 0.2772, 0.6924], ["H", 0.7338, 0.0888, 0.2755], ["H", 0.3944, 0.0268, 0.3088], ["H", 0.1656, 0.1217, 0.2075], ["H", 0.5811, 0.0049, 0.296], ["H", 0.7604, 0.5678, 0.8154], ["H", 0.524, 0.6195, 0.8605], ["H", 0.5323, 0.009, 0.8629], ["H", 0.5911, 0.8217, 0.8179]]}, "definitions": "The barrier for holes is the channel's valence edge less the insulator's, and that for electrons is the insulator's conduction edge less the channel's. By our own rule, the glass's valence edge passes over one filled level for every 20 anions, which in oxides usually puts it 0.2 to 0.7 eV under the highest, and with nitrogen can put it further. Its conduction edge passes over up to as many empty levels that are spread over fewer than ten atoms.", "run_times": ["r²SCAN and HSE06 on the channel in our DFT code, 2 runs (3 to 12 atoms): 24 to 45 s each on 16 vCPUs (AMD EPYC, Intel Xeon).", "melt, quench and vibrations of the glass with PET-MAD, 6 runs (118 atoms): 2,119 to 3,354 s each on 4 vCPUs (AMD EPYC).", "r²SCAN relaxation of the glass in our DFT code, 6 runs (118 atoms): 194 to 654 s each on 16 vCPUs (AMD EPYC).", "levels of the glass in our DFT code, once with HSE06 and twice with dielectric-dependent PBE0, 6 runs (118 atoms): 356 to 758 s each on 16 vCPUs (AMD EPYC, Intel Xeon).", "melt and quench of the film with PET-MAD, 16 runs (143 atoms): 2,160 to 3,757 s each on 4 vCPUs (AMD EPYC).", "relaxation of the sheet on the film with PET-MAD and D3, 16 runs (179 atoms): 588 to 1,234 s each on 4 vCPUs (AMD EPYC).", "r²SCAN+rVV10 relaxation of the stack in our DFT code, 16 runs (179 atoms): 93 to 148 s each on 16 vCPUs (AMD EPYC, Intel Xeon)."]}